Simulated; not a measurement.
{"formula": "CrV3O8", "space_group": "Cm", "property": "magnetic ground state among collinear orders", "method": {"name": "r²SCAN+U (U = 1 eV on Cr and 1 eV on V)", "program": "dft", "known_error": "On oxides and halides with a U in our tests, it told rightly whether a magnet has a net moment or is an antiferromagnet in 158 of 184, missed measured ordered moments by 0.3 μB on average, and gave an order to 10 of 11 that really have none. Its competing phases and elements may have used one too. Put on one zero, their energies agreed within 0.13 meV per atom in nine of ten, but about one magnetic run in fifty ended in another state."}, "notes": ["The moments are spins alone, and a site's is that within a sphere whose radius is about 0.4 of its atom's shortest bond.", "A label such as V1 counts that element's sites, in the structure's order.", "In our tests on oxides, the gap in r²SCAN with a U missed measured ones by 0.5 eV on average, and was about as often too wide as too narrow."], "caution": "Some of these results are doubtful; see the notes after them.", "values": {"magnetic_order": "ferromagnetic", "kind_of_order_is_decided_in_this_method": true, "net_moment_μB_per_formula_unit": 5.0, "magnetisation_T": 0.43, "site_moments_μB": {"Cr": 2.31, "V1": 0.48, "V2": 0.62, "V3": 0.72, "O1": -0.1, "O2": -0.1, "O3": -0.09, "O4": -0.11, "O6": -0.03}, "list_of_orders": [{"order": "parallel spins", "energy_meV_per_magnetic_atom": 0}, {"order": "spins opposed in none of the Cr–V2 pairs at 3.01 Å, half of the Cr–V1 pairs at 3.56 Å, half of the V2–V3 pairs at 3.58 Å and none of the Cr–V2 pairs at 3.61 Å", "energy_meV_per_magnetic_atom": 8.2}, {"order": "spins opposed in all of the Cr–V2 pairs at 3.01 Å, none of the Cr–V1 pairs at 3.56 Å, none of the V2–V3 pairs at 3.58 Å and none of the Cr–V2 pairs at 3.61 Å", "energy_meV_per_magnetic_atom": 9.1}, {"order": "Cr opposed to V (spins opposed in all of the Cr–V2 pairs at 3.01 Å, all of the Cr–V1 pairs at 3.56 Å, none of the V2–V3 pairs at 3.58 Å and all of the Cr–V2 pairs at 3.61 Å)", "energy_meV_per_magnetic_atom": 22}]}, "structure": {"cell": {"a": 11.92, "b": 3.757, "c": 6.352, "beta": 106.76}, "sites": [["Cr", "2a", 0, 0, 0], ["V", "2a", 0.1068, 0, 0.5846], ["V", "2a", 0.3041, 0, 0.0112], ["V", "2a", 0.4109, 0, 0.5981], ["O", "2a", 0.0682, 0, 0.3146], ["O", "2a", 0.157, 0, 0.9638], ["O", "2a", 0.2633, 0, 0.6785], ["O", "2a", 0.3503, 0, 0.3265], ["O", "2a", 0.4652, 0, 0.9557], ["O", "2a", 0.5754, 0, 0.62], ["O", "2a", 0.841, 0, 0.0206], ["O", "2a", 0.9512, 0, 0.6654]], "relaxed_in": "r²SCAN+U (U = 1 eV on Cr and 1 eV on V)", "starting_structure": "a calculated one from the Alexandria database"}, "ground_state": {"method": "r²SCAN+U", "program": "dft", "energy_above_hull_meV_per_atom": 28}, "notes_on_the_results": {"notes": ["By their coarse meshes of k-points, the list's energies can be several meV off.", "Learned potentials relaxed some other structures of this formula and put them higher, and DFT didn't calculate them, so one may still be lower.", "The pairs that O bridges at over 140° are Cr–O–V at 3.56 Å (172°) and 3.61 Å (164°); V–O–V at 3.58 to 3.76 Å (147 to 171°); and Cr–O–Cr at 3.76 Å (154°).", "This is the lowest state found from 15 collinear starts. The list's distances and energies, per Cr or V atom, are from rougher runs with fewer k-points, on the structure relaxed from parallel spins. An order that turns over less often, as with two layers up and two down, lies closer to parallel spins, at +8.2 meV per Cr or V atom in the rougher runs, but isn't counted as the best other state. The list leaves out further states, from +16.2 up.", "The electrons with a U may settle in several states, and this is the lowest that a search found in this cell."]}}